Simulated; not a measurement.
{"step": "CH2NC* → CH2* + CN*", "face": "CsCl-type RuSi(110)", "about": "Part of a network of reactions for the thermal atomic layer deposition of RuSi on itself. The slab was cut from the crystal at rev-vdW-DF2's lattice (a = 2.931 Å), and is 6.3 Å thick, with its lowest 50% of atoms held and Ru and Si outermost. In rev-vdW-DF2 it had the lowest surface energy of 8 endings of 5 low-index faces that aren't polar, each in its smallest cell, at chemical potentials midway between those of the film's equilibria with its two neighbouring solids. In rev-vdW-DF2's tests of this slab with Cl, CO and an adatom, a finer k-mesh than the energies' moved an energy of adsorption by up to 0.03 eV (1.5%), a wider cell (where the site was the same) by 0.02 eV (1.1%), and more held layers by 0.04 eV (2.2%), where the percentages are of those energies' mean size. The film is taken to be this form of the crystal, though it may grow in another, or be amorphous.", "method": "Plane-wave PAW DFT in our DFT code. rev-vdW-DF2 made the structures and vibrations, from starts that learned potentials proposed, and r²SCAN+rVV10, optB88-vdW and RPBE are single points on those structures. optB88-vdW is close kin to rev-vdW-DF2, so their agreement shows little, and RPBE has no dispersion, so it binds large fragments too weakly. A star marks what is adsorbed. Each fragment is alone in its cell on a clean face, where a film that grows is crowded and rough. Energies are electronic, with no zero-point energy unless they say so. The slab is Ru32Si32, with its lowest 32 atoms held, in a cell of 0.97 nm² by 22.5 Å, with a dipole correction. Its k-mesh is 2×2 shifted for structures and 3×3 for energies, which are extrapolated from a Gaussian smearing of 0.2 eV. Each energy had a search for lower electronic states. rev-vdW-DF2's also tested for a magnet, and the other methods have spin only where it found one. Wavenumbers are with the slab held still, so by the reduced mass the stretch of a bond to one of its atoms is too low, by up to about half where that atom is much the lighter. Reactants and products are each at their lowest found, and apart, from runs that aren't among those timed here. Atoms count as bonded within 1.22 times the sum of their covalent radii plus 0.1 Å, and hollows of different stacking aren't told apart.", "search": "The learned potential PET-MAD began 18 scans and 40 guesses with the bonds half made, and refined the lowest, which it also tried at 24 other places. Another learned potential climbed from 32 copies of the lowest tops. DFT tried 2 of the lowest paths, and a lower one may exist. Moves between sites and conformers are taken to be faster than the step. One calculator jumped between all these structures, which is the likely cause of any warning on its trajectory's energy.", "known_errors": ["Against 15 barriers of small molecules on Ru, Rh, Ir and NiAl, derived from measurements (three are those of functionals that match molecular beams, one of them RPBE), the mean absolute error was 0.41 eV (46% of the mean size) in rev-vdW-DF2, 0.50 (55%) in r²SCAN+rVV10, 0.35 (39%) in optB88-vdW and 0.16 (18%) in RPBE. On average rev-vdW-DF2 put the 7 from the gas 0.56 eV (77%) too low, the 5 splittings on the surface 0.29 eV (31%) too low and the 3 recombinations 0.28 eV (22%) too high. In rev-vdW-DF2, 29 differences between them of over 0.2 eV (0.87 on average) were 58% off, and 86% had the right sign. So rev-vdW-DF2 missed our pass mark (0.2 eV and 25%, with differences under 50% off and 85% right in sign). RPBE met it. Trends between faces are barely tested. No measured case had a halogen, a precursor or a large ligand, or was on Mo or a silicide.", "A random 162 steps were searched again on PET-MAD alone, about three times as hard and from another seed. In rev-vdW-DF2 its top was over 0.1 eV lower (about 14% of a typical barrier) in 24, and that much higher in 11. Only 10 of the lower ones were converged saddles that lead to the products, and those were at most 0.5 eV lower.", "As a test of the program alone, VASP made r²SCAN+rVV10 single points on the same structures for 1099 steps of smaller fragments without spin. Its barriers differed from our DFT code's by a mean 0.004 eV (0.6% of their mean size), and by at most 0.03."], "outcome": "The top is a saddle that was converged on DFT's forces, with a negative curvature along its mode. DFT relaxations from its two sides gave the structures before and after it. Those could stop at 0.05 eV/Å, so either may be a shelf and no true minimum.", "top_above_the_reactants_eV": {"rev-vdW-DF2": 0.96, "r²SCAN+rVV10": 1.0, "optB88-vdW": 0.86, "RPBE": 0.82, "range": "0.18 eV, 20% of their mean size (0.14 eV without RPBE)"}, "reaction_energy_eV": {"rev-vdW-DF2": 0.35, "r²SCAN+rVV10": 0.24, "optB88-vdW": 0.32, "RPBE": 0.38, "range": "0.14 eV, 43% of their mean size (0.11 eV without RPBE)", "signs": "agree"}, "rates": {"about": "By transition-state theory, at kT/h over the highest in free energy of the top and the two sides, with no tunnelling, diffusion or count of equivalent paths. Where two fragments meet, a constant is per site, and is to be multiplied by both coverages. The adsorbate's atoms vibrate harmonically on a rigid slab, with imaginary modes and those under 50 cm⁻¹ raised to that, which understates the entropy of what is loosely bound.", "°C": [200, 300, 400], "forward": {"rev-vdW-DF2_zero_point_change_to_the_top_eV": -0.09, "rev-vdW-DF2_prefactor_over_the_top_at_300_°C_per_s": "1.6e+13", "log10_rate_constant_per_s": {"rev-vdW-DF2": [3.9, 5.6, 6.8], "r²SCAN+rVV10": [3.5, 5.2, 6.5], "optB88-vdW": [5.0, 6.5, 7.6], "RPBE": [5.4, 6.8, 7.9], "range": [1.9, 1.6, 1.4], "range_without_RPBE": [1.5, 1.3, 1.1]}}, "backward": {"rev-vdW-DF2_zero_point_change_to_the_top_eV": 0.05, "rev-vdW-DF2_prefactor_over_the_top_at_300_°C_per_s": "4.8e+12", "log10_rate_constant_per_s": {"rev-vdW-DF2": [5.6, 6.9, 7.7], "r²SCAN+rVV10": [4.1, 5.6, 6.6], "optB88-vdW": [6.4, 7.5, 8.3], "RPBE": [7.4, 8.4, 9.0], "range": [3.3, 2.8, 2.4], "range_without_RPBE": [2.3, 1.9, 1.7]}}}, "in_rev-vdW-DF2": {"apart": {"CH2NC*": "C to 2 Ru and 1 Si; N to 1 Ru", "CH2*": "C to 2 Ru and 1 Si; H to 1 Ru", "CN*": "C to 2 Ru; N to 1 Ru"}, "along_the_path": {"before": {"eV_against_the_top_on_the_structures_mesh": -0.73, "parting_N2–C3_Å": 1.44, "bonded": "C to 1 Ru (×2)"}, "top": {"eV_against_the_top_on_the_structures_mesh": 0.0, "parting_N2–C3_Å": 2.16, "bonded": "C to 1 Ru (×2)"}, "after": {"eV_against_the_top_on_the_structures_mesh": -0.12, "parting_N2–C3_Å": 3.03, "bonded": "C to 1 Ru (×2)"}}, "at_the_top": {"bonds_to_the_slab_Å": {"C1–Ru(s)": [2.0], "C3–Ru(s)": [2.0]}, "own_bonds_Å": {"C1–N2": 1.19, "C3–H4": 1.09, "C3–H5": 1.09}, "bader_charge_e": -0.59, "bader_charges_e": {"C1": 0.62, "N2": -1.19, "C3": -0.16, "H4": 0.07, "H5": 0.07}, "work_function_eV": {"clean": 5.14, "with_it": 5.46}, "d_band_centre_of_the_bonded_atoms_when_clean_eV": -1.33, "largest_move_of_a_slab_atom_Å": 0.16, "wavenumbers_cm-1": "274i 86 176 183 352 375 403 498 621 764 934 1332 1964 3006 3101", "structure_Å": "C1 0.00 0.00 1.77; N2 -0.64 0.45 2.66; C3 -2.31 1.63 1.97; H4 -2.93 0.95 2.57; H5 -1.88 2.44 2.57; Ru(s) 0.71 -0.50 -0.03; Ru(s) -2.61 1.84 0.00"}}, "run_times": ["a search for a fragment's poses with the learned potential PET-MAD (69 atoms): 266 s on 16 vCPUs (AMD EPYC).", "a search for a step's saddles with the learned potential PET-MAD (69 atoms): 804 s on 16 vCPUs (Intel Xeon).", "rev-vdW-DF2 search for a saddle and its ends in our DFT code, with the learned potential PET-MAD choosing the steps (69 atoms): 326 s on 16 vCPUs (AMD EPYC).", "rev-vdW-DF2 relaxation of a slab in our DFT code (64 atoms): 22 s on 16 vCPUs (AMD EPYC).", "rev-vdW-DF2 single point on a slab in our DFT code, with a search for lower electronic states, 3 runs (64 to 69 atoms): 13 to 446 s each on 16 vCPUs (AMD EPYC, Intel Xeon).", "r²SCAN+rVV10 single point on a slab in our DFT code, with a search for lower electronic states, 2 runs (64 to 69 atoms): 57 to 85 s each on 16 vCPUs (AMD EPYC).", "optB88-vdW single point on a slab in our DFT code, with a search for lower electronic states, 2 runs (64 to 69 atoms): 25 to 50 s each on 16 vCPUs (AMD EPYC, Intel Xeon).", "RPBE single point on a slab in our DFT code, with a search for lower electronic states, 2 runs (64 to 69 atoms): 15 to 24 s each on 16 vCPUs (AMD EPYC).", "searches for saddles and their ends with a learned potential, and not DFT (69 atoms): 16 s on one shared H100.", "rev-vdW-DF2 force constants of an adsorbate by finite differences in our DFT code (69 atoms): 248 s on 16 vCPUs (AMD EPYC)."]}